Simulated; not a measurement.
{"formula": "Hf3Cu2Al4", "space_group": "C2/m", "property": "optical response and colour of a metal", "method": {"name": "r²SCAN", "program": "dft", "known_error": "In our tests on 21 metals, its reflectance near 633 nm missed the measured one by 4 percentage points in the median, but by 19 to 28 in copper, TiN and AuAl₂, and in an earlier test by 38 in VN."}, "notes": ["The spectrum is that of independent particles, without local fields or spin–orbit coupling. The free electrons' damping isn't calculated, but taken as 0.1 eV. The transitions between bands are smeared by 0.1 eV, and their lifetimes, which would smooth peaks and dips, are left out.", "A reflectance is a flat surface's at normal incidence, and the colour is that of its mirror reflection in daylight. They and ε are means over polarisations. The film is free-standing and has that mean ε, and the sunlight is AM1.5G. The sphere is far smaller than the wavelength, and a value for a range is a mean over photon energy. The dip is the lowest clear local minimum from 390 to 750 nm, and its place is only rough.", "r²SCAN puts the filled d bands of Cu too high, so any transitions from them begin too low, in a true metal by some tenths of an eV.", "The lowest plasmon is taken as the first energy at which ε₁ rises through zero with an ε₂ under 2, or under 5 if that zero is sharp. The strongest peak of energy loss can lie far higher. Over 8 eV ε₁ often grazes zero, so the plasmon can be many eV wide, and another zero could have counted. Its energy hasn't been tested against measurement."], "structure": {"cell": {"a": 9.688, "b": 4.307, "c": 8.064, "beta": 117.06}, "sites": [["Hf", "2a", 0, 0, 0], ["Hf", "4i", 0.3405, 0, 0.328], ["Cu", "4i", 0.3796, 0, 0.7113], ["Al", "4i", 0.069, 0, 0.394], ["Al", "4i", 0.282, 0, 0.9387]], "relaxed_in": "r²SCAN", "starting_structure": "a calculated one from the Alexandria database"}, "values": {"unscreened_plasma_energy_of_free_electrons_eV": 3.8, "least_unscreened_plasma_energy_over_polarisations_eV": 2.95, "polarisation_of_plasmon_and_onset": "in the direction in which the crystal conducts best", "lowest_plasmon_eV": 16.59, "interband_onset_eV": null, "reflectance_percent": {"450 nm": 44, "550 nm": 46, "633 nm": 50, "650 nm": 50}, "permittivity_at_633_nm": {"ε1": 2.8, "ε2": 18}, "dip_in_reflectance": {"wavelength_nm": 410, "reflectance_percent": 44}, "interband_ε2": {"0.5 eV": 37, "0.75 eV": 29, "1 eV": 27, "1.25 eV": 24, "1.5 eV": 20, "2 eV": 17, "3 eV": 14, "5 eV": 12}, "colour_CIELAB": {"L*": 74, "a*": 2, "b*": 3, "C*": 4}, "sunlight_absorbed_by_an_opaque_piece_percent": 48, "daylight_through_a_10_nm_film_percent": 29, "width_of_hyperbolic_range_eV": 0.0, "absorption_of_a_small_sphere_in_water_um2_per_um3": {"400 to 700 nm": 14, "700 to 1350 nm": 5.7}, "mean_interband_ε2_from_800_to_2500_nm": 27}, "ground_state": {"method": "r²SCAN", "program": "dft", "energy_above_hull_meV_per_atom": 57, "magnetic_order": "none"}, "notes_on_the_results": {"notes": ["The free electrons' plasma energy is 3.80 eV (5.0 at 50° from a, 3.1 at 23° from c and 3.0 along b). The plasmon is given for light polarised in the direction in which the crystal conducts best. That polarisation's ε₁ first rises through zero at 2.30 eV, but with an ε₂ of 13 that is too damped to count as a plasmon. The lowest zero that is sharp, or has little loss, is the plasmon at 16.59 eV.", "For light polarised in the direction in which the crystal conducts best, the ε₂ of the transitions between bands is already over 1 at 0.3 eV, the lowest energy that is looked at, so no onset is given. A clear window, in which it stays under 1 just above the plasmon, is looked for only where the plasmon lies under 5 eV.", "At 633 nm, by axis, ε is −2.4 + 17i at 50° from a, 5.2 + 17i along b and 5.6 + 19i at 23° from c. Depending on the polarisation, the reflectance runs from 47 to 54%, a contrast of 7 points.", "The absorption of a small sphere of it in water has no strong, clear peak between 0.5 and 5 eV, but rises to 44 μm² per μm³ by 5 eV. The sphere's plasmon needs ε₁ near −3.5 and a small ε₂.", "From 0.64 eV to 2.30 eV, ε₁ is negative for one polarisation and positive for another, and that is the widest of several such stretches. But to count as hyperbolic it has to be larger in size than ε₂ in both, and no such range is 0.05 eV wide. Within that stretch it comes nearest at 1.00 eV, where ε is −9.9 + 30i at 46° from a and 8.9 + 27i along b."]}, "run_times": {"this_property": ["r²SCAN single point with independent-particle optics (9 atoms, 400 k-points, 200-point k-mesh for the optics, 125 bands, k·p interpolation between the k-points): 1.9 min on 4 vCPUs (AMD EPYC)."]}}